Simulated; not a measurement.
{"formula": "Ga8As7N", "space_group": "F-43m", "property": "lattice thermal conductivity", "of": {"temperature_K": 600}, "method": {"name": "the phonons' Boltzmann equation with three-phonon, four-phonon and isotope scattering but none by electrons, and wave-like tunnelling between branches, on forces from r²SCAN", "program": "The DFT code, phono3py 4.13 and FourPhonon 1.3, with our own scripts for the force constants", "known_error": "In our test of r²SCAN near 300 K on 44 crystals that are bonded in three dimensions, it lay typically 13% above single crystals' measured values and 50% above polycrystals', and one in ten was off by a factor of 2. None of those was a metal or a magnet, or held hydrogen."}, "notes": ["The conductivity is the ordered model's. Scattering by disorder is left out, so the disordered alloy's may be several times lower, above all where it mixes unlike masses.", "The conductivity is a mean over directions, for the perfect lattice as it is at 0 K, whether or not that survives to this temperature.", "The force constants were fitted to the forces in 54 randomly displaced supercells, without the long-range forces of Born charges, which need a gap.", "In r²SCAN the crystal has no gap, or one of under 0.1 eV. Heat that electrons carry, which is most of a good metal's, is left out, and so is their scattering of phonons. In our test, InAs, InSb and black phosphorus, whose calculated gaps are under 0.1 eV, came within 13% of their measured conductivities. Cu, TiC and θ-TaN came within 15% of the lattice's part in published calculations that have that scattering, but W was 4 times as high. Al was about 2 to 3.5 times as high as published even without it. TiN, HfN, TaC and NbC, which were checked for their high values, were 4 to 9 times as high as published lattice parts.", "The strongest bonds set the cubic forces' share, which says little of a loosely held atom.", "The carriers' medians are weighted by the heat that each mode carries, and that of the free path needn't be the product of the other two. These medians follow whichever modes still carry the heat, so more scattering can raise them.", "Branches are counted from the lowest at each wavevector.", "The phonons' mesh has 343 wavevectors, and a listed mode's share of the heat is that of all its equivalent wavevectors together. The modes nearest Γ also stand for the longer waves that the mesh misses, so their shares, and those of the lowest frequencies, depend on the mesh. The four-phonon rates are sampled at random, so the lifetime and share of a mode that is scattered mostly that way can be far off.", "Tunnelling between branches is in the conductivity, and is left out of the shares of the heat and of the medians. Tunnelling isn't calculated again for any figure in grains, with one isotope or without four-phonon scattering.", "The grains' walls are taken to scatter every phonon.", "The heat capacity and the diffusivity too are the vibrations' alone.", "The supercells' electrons are smeared by 0.2 eV, which weakens any anomaly that comes from the Fermi surface.", "Wavevectors q are in the reciprocal axes of the conventional cell."], "caution": "The crystal's structure or ground state is in some doubt; see the notes after the results.", "structure": {"cell": {"a": 11.057}, "sites": [["Ga", "16e", 0.1259, 0.1259, 0.1259], ["Ga", "16e", 0.6107, 0.6107, 0.6107], ["As", "4a", 0, 0, 0], ["As", "24g", 0.501, 0.25, 0.25], ["N", "4b", 0.5, 0.5, 0.5]], "relaxed_in": "r²SCAN", "starting_structure": "an ordered model of a disordered alloy, made by putting other elements into a structure from the Materials Project or the Crystallography Open Database and relaxing it with the learned potential PET-OMat"}, "values": {"conductivity_W_per_m_K": 8.2, "isotopically_pure_conductivity_W_per_m_K": 8.3, "conductivity_in_100_nm_grains_W_per_m_K": 4.9, "lattice_thermal_diffusivity_mm2_per_s": 4.3, "isochoric_heat_capacity_MJ_per_m3_K": 1.92, "heat_carriers": {"median_free_path_nm": 65, "median_speed_km_per_s": 2.5, "median_lifetime_ps": 27, "percent_of_heat_capacity_that_carries_half_the_heat": 1.4}, "frequency_below_which_heat_is_carried_cm-1": {"50%": 54, "90%": 103}, "percent_of_heat_by_frequency_cm-1": {"0 to 20": 6, "20 to 40": 12, "40 to 60": 40, "60 to 80": 25, "80 to 100": 7, "100 to 120": 4, "120 to 140": 1, "140 to 160": 1, "over 160": 4}, "percent_of_heat_by_branch": {"1": 29, "2": 19, "3": 23, "4": 5, "5": 2, "6": 2, "7 to 48": 20}, "modes_that_carry_the_most_heat": [{"branch": 3, "at": "q = (1/7, 1/7, 1/7)", "equivalent_wavevectors": 8, "frequency_cm-1": 40, "speed_km_per_s": 5.3, "lifetime_ps": 38, "percent_of_heat": 7.0}, {"branch": 3, "at": "q = (2/7, 0, 0)", "equivalent_wavevectors": 6, "frequency_cm-1": 41, "speed_km_per_s": 4.7, "lifetime_ps": 68, "percent_of_heat": 6.9}, {"branch": 1, "at": "q = (2/7, 2/7, 0)", "equivalent_wavevectors": 12, "frequency_cm-1": 29, "speed_km_per_s": 2.3, "lifetime_ps": 120, "percent_of_heat": 4.7}, {"branch": 1, "at": "q = (3/7, 1/7, 1/7)", "equivalent_wavevectors": 24, "frequency_cm-1": 40, "speed_km_per_s": 2.9, "lifetime_ps": 38, "percent_of_heat": 4.5}, {"branch": 3, "at": "q = (2/7, 2/7, 0)", "equivalent_wavevectors": 12, "frequency_cm-1": 61, "speed_km_per_s": 4.5, "lifetime_ps": 24, "percent_of_heat": 3.8}, {"branch": 1, "at": "q = (1/7, 1/7, 1/7)", "equivalent_wavevectors": 8, "frequency_cm-1": 20, "speed_km_per_s": 2.5, "lifetime_ps": 67, "percent_of_heat": 2.9}, {"branch": 2, "at": "q = (1/7, 1/7, 1/7)", "equivalent_wavevectors": 8, "frequency_cm-1": 20, "speed_km_per_s": 2.5, "lifetime_ps": 67, "percent_of_heat": 2.9}, {"branch": 1, "at": "q = (3/7, 3/7, 1/7)", "equivalent_wavevectors": 24, "frequency_cm-1": 43, "speed_km_per_s": 1.9, "lifetime_ps": 59, "percent_of_heat": 2.8}], "heat_capacity_weighted_anharmonic_linewidth_percent_of_frequency": 2.1, "cubic_forces_at_classical_thermal_displacements_percent_of_harmonic": 23, "four_phonon_percent_of_heat_carrying_phonons_scattering": 16, "tunnelling_percent_of_conductivity": 5}, "ground_state": {"method": "r²SCAN", "program": "dft", "energy_above_hull_meV_per_atom": 135, "magnetic_order": "none"}, "notes_on_the_results": {"notes": ["The conductivity would be 20% higher without four-phonon scattering, and 1% lower in the relaxation-time approximation.", "Our own correction for the longest sound waves, which phono3py's mesh samples poorly, gives 12% of the conductivity.", "A separate calculation of its harmonic spectrum, by frozen waves, found no imaginary mode at its own wavevectors.", "The remaining notes are on the crystal's structure and ground state.", "The ground state's bands, in r²SCAN, touch or overlap only slightly, and that functional can close a real gap."]}, "run_times": {"this_property": ["Drawing of randomly displaced supercells: 2 s on 4 vCPUs (AMD EPYC).", "r²SCAN single point, 58 runs: from 33 s (64 atoms, 16 k-points) to 2.9 min (80 atoms, 36 k-points) on 16 vCPUs (AMD EPYC), summing to 57 min.", "phono3py and FourPhonon, phonon Boltzmann transport with three-phonon scattering and randomly sampled four-phonon processes, after a fit of force constants to given forces (16 atoms, 343 three-phonon q-points): 49 s on 16 vCPUs (AMD EPYC).", "Together these used 16 vCPU-hours."]}}